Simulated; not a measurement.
{"formula": "Lu2MgS4", "space_group": "Fd-3m", "property": "elastic stiffness", "method": {"name": "r²SCAN, from the stresses under strains of about 1% with the atoms relaxed, at 0 K", "program": "dft", "known_error": "In our tests of r²SCAN on semiconductors and insulators without moments, the bulk modulus was typically 6% from the measured one (167 crystals), and the shear modulus 4%, mostly too high (57)."}, "notes": ["The constants are the independent ones, in Voigt's notation.", "The first three moduli are a polycrystal's, as Hill's means of Reuss's and Voigt's bounds, and they give the sound speeds and the Debye temperature. The hydrostatic bulk modulus is a single crystal's, in the limit of zero pressure. The minimum conductivity is Cahill's estimate of what vibrations alone would carry in the same solid fully disordered, at high temperature, and isn't the crystal's.", "An elastically stable crystal can still have unstable vibrations.", "The remaining notes are on the crystal's structure and ground state.", "The gap in r²SCAN is typically 20 to 30% too narrow, by our tests."], "caution": "The crystal's structure or ground state is in some doubt; see the notes after the results.", "values": {"bulk_modulus_GPa": 70.5, "shear_modulus_GPa": 28.8, "young_modulus_GPa": 76.1, "poisson_ratio": 0.32, "elastically_stable": true, "elastic_constants_GPa": {"C11": 97.1, "C12": 57.2, "C44": 36.9}, "density_g_per_cm3": 5.08, "hydrostatic_bulk_modulus_GPa": 70.5, "bulk_modulus_bounds_GPa": [70.5, 70.5], "shear_modulus_bounds_GPa": [27.5, 30.1], "universal_anisotropy_index": 0.48, "bulk_over_shear_modulus": 2.45, "young_moduli_along_x_y_z_GPa": [54.7, 54.7, 54.7], "linear_compressibilities_along_x_y_z_per_TPa": [4.73, 4.73, 4.73], "longitudinal_sound_speed_km_per_s": 4.63, "transverse_sound_speed_km_per_s": 2.38, "mean_sound_speed_km_per_s": 2.67, "debye_temperature_K": 277, "minimum_lattice_thermal_conductivity_W_per_m_K": 0.64}, "structure": {"origin_choice": 2, "cell": {"a": 10.95}, "sites": [["Lu", "16c", 0, 0, 0], ["Mg", "8b", 0.375, 0.375, 0.375], ["S", "32e", 0.2443, 0.2443, 0.2443]], "relaxed_in": "r²SCAN", "starting_structure": "a measured one from the Crystallography Open Database"}, "ground_state": {"method": "r²SCAN", "program": "dft", "energy_above_hull_meV_per_atom": 0, "magnetic_order": "none"}, "notes_on_the_results": {"notes": ["The remaining notes are on the crystal's structure and ground state.", "Learned potentials relaxed some other structures of this formula and put them higher, and DFT didn't calculate them, so one may still be lower."]}, "run_times": {"this_property": ["r²SCAN relaxation in a fixed cell for the elastic constants, 2 runs (14 atoms, 4×4×4 k-mesh, 3 steps): 13 to 15 s each on 16 vCPUs (AMD EPYC).", "r²SCAN relaxation in a fixed cell for the elastic constants (14 atoms, 4×4×4 k-mesh, 1 step): 11 s on 4 vCPUs (AMD EPYC).", "Together these used 8.2 vCPU-minutes."]}}